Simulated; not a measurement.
{"formula": "Hf5CoSn3", "space_group": "P6_3/mcm", "property": "orbital make-up of the electronic states", "method": {"name": "r²SCAN, with Löwdin's projections of the states", "program": "our DFT code", "known_error": "In our tests on 61 crystals, our DFT code and VASP agreed within 0.05 eV on a centre and 1 point on a share nine times in ten, but another choice of orbitals often changes a share by 10 to 60% of itself, and typically moves a centre by 0.1 eV, or by 0.3 for an early metal's d and 0.7 for a metal's p."}, "notes": ["Our DFT code projects the states on free atoms' orbitals, made orthogonal by Löwdin's method, and our own script averages over energy, so counts and shares are approximate.", "A shell's centre is the mean energy of the middle 80% of its filled states, over all its element's atoms, and its marks are the means around their 10% and 90% points. Its count includes its share of the bonds, so a formally empty shell has one too.", "Energies are from the Fermi level, and states are counted down to −12 eV, or −17 for Hf 5d, Sn 5s and Sn 5p. A shell may have gaps between its marks, so its centre is a mean and needn't be a level. Weight in a distant band can pull a mark far out, and the centre too.", "Densities of states are of both spins, and are converged to about 5%, except beside narrow peaks and in dips. Those at the Fermi level are averaged over about 0.1 eV, so beside a steep edge they take in its tail.", "The rest of the states lies in shells that aren't named, such as most elements' outer s, or in no orbital, as between the atoms. Most metals' empty p shells aren't projected on, so their neighbours' counts and shares take in part of that weight.", "These states are calculated without spin–orbit coupling, which would split Hf 5d and Sn 5p.", "The remaining notes are on the crystal's structure and ground state.", "r²SCAN puts the magnetic metals Cr, Fe and Co too low in energy beside many of their compounds, so one that has been made can seem unstable, most of all where that element is among its competing phases.", "r²SCAN can give a metal moments that are too large, or that the real one lacks, and can choose the wrong order."], "structure": {"cell": {"a": 8.564, "c": 5.766}, "sites": [["Hf", "4d", "1/3", "2/3", 0], ["Hf", "6g", 0.2498, 0, 0.25], ["Co", "2b", 0, 0, 0], ["Sn", "6g", 0.6045, 0, 0.25]], "relaxed_in": "r²SCAN", "starting_structure": "a calculated one from the Materials Project"}, "values": {"filled_shells": {"Hf 5d": {"electrons_per_atom": 3.2, "centre_eV": -2.04, "lower_mark_eV": -5.6, "upper_mark_eV": -0.3}, "Co 3d": {"electrons_per_atom": 7.8, "centre_eV": -2.47, "lower_mark_eV": -3.6, "upper_mark_eV": -1.0}, "Sn 5s": {"electrons_per_atom": 1.3, "centre_eV": -8.08, "lower_mark_eV": -9.6, "upper_mark_eV": -4.4}, "Sn 5p": {"electrons_per_atom": 3.0, "centre_eV": -3.04, "lower_mark_eV": -5.8, "upper_mark_eV": -1.1}}, "states_at_the_fermi_level_per_eV_per_atom": 0.67, "mean_states_per_eV_per_atom_in_ranges_from_the_fermi_level": {"−1.5 to 0 eV": 0.74, "−0.3 to 0 eV": 0.75, "0 to 0.3 eV": 0.63, "0 to 1.5 eV": 0.54}, "shares_at_the_fermi_level_percent": {"Hf 5d": 73, "Co 3d": 12, "Sn 5p": 7, "Sn 5s": 1, "the rest": 7}, "states_at_the_fermi_level_per_eV_per_atom_of_its_element": {"Hf 5d": 0.88, "Co 3d": 0.74, "Sn 5s": 0.013, "Sn 5p": 0.14}}, "ground_state": {"method": "r²SCAN", "program": "our DFT code", "energy_above_hull_meV_per_atom": 18, "magnetic_order": "ferromagnetic"}, "notes_on_the_results": {"notes": ["Within 1.5 eV of the Fermi level the density of states, per eV and atom and averaged over about 0.1 eV, is highest (0.89) at −0.75 eV. Within 1.5 eV of the Fermi level it is lowest (0.32) at +1.05 eV."]}, "run_times": {"this_property": ["Our DFT code, r²SCAN single point with density of states (18 atoms, 150 k-points, 972-point k-mesh for the density of states, spin-polarised): 4.4 min on 16 vCPUs (Intel Xeon)."]}}